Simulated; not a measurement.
{"formula": "Zn2SeS", "space_group": "R3m", "property": "point defect", "of": {"defect": "interstitial Se"}, "method": {"name": "r²SCAN supercell at one k-point, searched from several starting structures in PBEsol, corrected for its size, and set against HSE06's band edges", "program": "VASP 6.6.1, with our DFT code for the band edges and the permittivity, and pydefect 0.10.1 for the correction", "known_error": "This sort of defect wasn't checked systematically, but donors' levels deeper than 0.1 eV were 0.4 eV from measured ones on average, and anion vacancies' 0.6 eV; formation energies were 0.5 eV off for Schottky and Frenkel pairs, nearly all in halides, and a like calculation of neutral oxygen vacancies was 0.8 eV off."}, "notes": ["Charges from +2 to −2 were calculated, in a supercell of 48 atoms whose images lie 10.3 Å apart. There, at one mean-value k-point, away from Γ, VASP relaxed 42 defect structures with PBEsol, and then, with r²SCAN, the best at each charge that the defect held. A relaxation stops, often at its first step in the second functional, once it is predicted to gain under 4 meV more in the first or 8 meV in the second, and that gain is counted. One that runs out of steps may have up to 50 meV left. The size correction (after Kumagai and Oba) uses a static permittivity of 9.0 to 9.1 by axis.", "The remaining notes are on the crystal's structure and ground state.", "The gap in r²SCAN is typically 20 to 30% too narrow, by our tests."], "caution": "Some of these results are doubtful; see the notes after them.", "structure": {"cell": {"a": 3.908, "c": 19.163}, "sites": [["Zn", "3a", 0, 0, 0], ["Zn", "3a", 0, 0, 0.4926], ["Se", "3a", 0, 0, 0.6207], ["S", "3a", 0, 0, 0.1216]], "relaxed_in": "r²SCAN", "starting_structure": "a calculated one from the Materials Project"}, "values": {"host_band_gap_eV": 2.61, "stable_charges": [1, 0], "transition_levels": [{"charges": "+1/0", "above_valence_band_eV": 0.28, "below_conduction_band_eV": 2.34}], "formation_energy_with_fermi_level_at_valence_band_top_eV": {"+1": 2.06, "0": 2.33, "-1": 5.48, "-2": 7.68}, "formation_energy_with_fermi_level_in_mid_gap_eV": 2.33, "growth_for_these_energies": {"favours_the_defect": "most", "chemical_potentials_from_elements_at_0_K_eV": {"Se": 0.0}, "in_equilibrium_with": ["the phases into which the crystal would decompose, in its place", "elemental Se"]}, "opposite_growth": {"chemical_potentials_from_elements_at_0_K_eV": {"Se": -1.7}, "in_equilibrium_with": ["the phases into which the crystal would decompose, in its place", "elemental Zn", "solid ZnS from the Materials Project"], "adds_to_formation_energy_eV": 1.7}, "unpaired_electrons": {"+1": 1, "0": 0}, "capture_of_a_carrier": {"charge_before": 1, "captures": "electron", "zero_phonon_line_eV": 2.34, "relaxation_energy_eV": 0.34, "mean_phonon_energy_meV": 28, "huang_rhys_factor": null, "classical_barrier_to_nonradiative_capture_eV": null, "emission_peak_if_radiative_eV": 2.0, "emission_width_at_300_K_eV": 0.33}}, "ground_state": {"method": "r²SCAN", "program": "our DFT code", "energy_above_hull_meV_per_atom": 13, "magnetic_order": "none"}, "notes_on_the_results": {"notes": ["Aligned by the mean electrostatic potential, HSE06's valence-band top lies 0.36 eV below r²SCAN's, and its conduction-band bottom 0.22 eV above r²SCAN's, whose gap is 2.03 eV with the supercell's settings. Unless it is said below, a deep level stays put while those edges move, so its depth changes by that edge's shift.", "No negative state was found to be stable in the gap (though the crossing (0/−2) lies only 0.06 eV inside the conduction band).", "At a charge of 0, it has 4 Zn at 2.42 to 2.46 Å, and one S atom has moved 4.1 Å away from it. At a charge of +1, with one unpaired electron and 60% of the atoms' spin on two S, it has 4 Zn at 2.42 to 2.46 Å, and one S atom has moved 3.8 Å away from it.", "At a charge of −2 it or the atoms near it can rearrange, but the best such structure that was found misses being stable by 0.12 eV where it comes nearest: it has 4 Zn at 2.35 to 2.59 Å, and one S atom has moved 2.8 Å away from it.", "These energies put the crystal 13 meV per atom above its competing phases of other formulas, which is within the functional's error, so it is taken as level with them, which narrows the chemical potentials' range or fixes them.", "At a charge of +1 the defect can capture an electron from the conduction-band bottom, which frees 2.34 eV. The atoms then move, and give 0.34 eV to phonons, so the emission peaks at 2.00 eV. Of that relaxation, 0.12 eV is the correction for the cell's size, mostly for the ions' polarisation beyond it. The motion and its forces are only those within the cell. By the forces that set off that motion, the phonons' mean energy is 28 meV. That makes the band 0.23 eV wide at half its height in the cold, and 0.33 eV at 300 K. The classical barrier to capture and the Huang–Rhys factor are too sensitive to the small forces that were left on the initial structure to be given. Any error in HSE06's gap passes into these energies. Stiff modes rule the phonons' mean energy, so a Huang–Rhys factor made from it would be a lower bound. In our tests in GaN, this method's emission peaks were 0.15 to 0.9 eV too low.", "At charges of +2, 0 and −2, twelve of the structures began with this Se exchanged with a nearby S. Low-lying results were relaxed at neighbouring charges too. The promising ones were relaxed with r²SCAN too, and were to count only where they lay over 0.05 eV below the best other structure. In VASP's runs with r²SCAN, those led to a lower structure than the rest of the search did, by 0.08 eV at +2, 0.15 eV at +1, 0.26 eV at 0 and 0.48 eV at −2. At +2, +1, 0 and −2 this Se has taken the place of one S, and lies 0.02 to 0.33 Å from that site. So the defect is there really Se on S's site, with an interstitial S 3.11 to 4.12 Å away. At +1 that S has 1 S at 2.03 Å and 1 Zn at 2.28 Å. At 0 that S is bonded to one of the host's S, at 2.09 Å. No barrier between the forms was calculated, so a higher one may persist, with other levels. At +2 a structure with this Se on S's site and one with it as an ordinary interstitial are about equally low, so which of them the defect takes is uncertain. At −1 a structure with this Se on S's site and one with it sharing S's site are about equally low, so which of them the defect takes is uncertain. The distortions that might trap a carrier at −2 were sought only on the Se and the atoms nearest it, which needn't include the displaced S. Once this Se has the site of one S, and that atom lies about 4.3 Å away or more, the two are taken as separate defects, and aren't counted here. Those may together cost less.", "Where this defect's charge is +2 or −2, an atom has left its site, or a carrier lies some way off, so the defect has no clear centre. The size correction's point charge is then put at whichever of several places, among the defect's parts, makes the correction largest. One point charge describes so extended a defect only roughly, so those energies and their levels are less sure.", "These numbers aren't settled, and are only for information. With the Fermi level at the valence-band top, the formation energy came out at 2.30 eV at a charge of +2.", "The level (+1/0) lies inside r²SCAN's own valence band, and would leave the gap if it moved with that edge to HSE06's. Each charge's spin was chosen in PBEsol, at a k-point that splits degenerate levels, so a higher one may be the true one. Only its likeliest places were calculated, so a lower one may have been missed. Only the nearest neighbours are listed, so longer bonds may be left out. HSE06 often makes so wide a gap too narrow, by a few tenths of an eV or, in the widest, by over 2 eV, so levels may lie further from one edge or both than is given, and one just inside the true gap may be missed. The edges' error also passes into the formation energies of charged states, and of those with a shallow or localised carrier.", "Another form of this crystal is 3 meV per atom lower, so this one may be unstable to a distortion that this supercell can't hold.", "Any figure here that rests on the energy at a charge of +2 may be only rough. The size correction takes the defect for one point charge, which fits at least one of its states there poorly."]}, "run_times": {"this_property": ["Our DFT code, r²SCAN single point (4 atoms, 108 k-points): 5 s on 4 vCPUs (AMD EPYC).", "Our DFT code, HSE06 single point (4 atoms, 108 k-points): 12 s on 16 vCPUs (AMD EPYC).", "Our DFT code, r²SCAN single point with band energies (4 atoms, 256 k-points, bands at 4 k-points): 6 s on 4 vCPUs (AMD EPYC).", "Our DFT code, r²SCAN DFPT Γ-point phonons, permittivity and Born charges with their ground state (4 atoms, 196 k-points, further k-points of its own for the field's response): 41 s on 4 vCPUs (AMD EPYC).", "pydefect, finite-size charge corrections, 43 runs: 1 to 4 s each on 4 vCPUs (AMD EPYC), summing to 2.1 min.", "Its runs, timed or not, include those on the perfect crystal, and any on an element, but not those behind its hull of competing phases."]}}